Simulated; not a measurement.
{"fragment": "HCl", "formula": "HCl", "face": "ε-TaN(10-11)", "about": "Part of a network of reactions for the thermal atomic layer deposition of TaN on itself. The slab was cut from the crystal at rev-vdW-DF2's lattice (a = 5.210, c = 2.913 Å), and is 9.2 Å thick, with its lowest 58% of atoms held and N outermost. In rev-vdW-DF2 it had the lowest surface energy of 12 endings with the film's own formula, of 4 low-index faces that aren't polar, each in its smallest cell. In rev-vdW-DF2's tests of this slab with Cl, CO and an adatom, a finer k-mesh than the energies' moved an energy of adsorption by up to 0.02 eV (0.7%), a wider cell (where the site was the same) by 0.006 eV (0.3%), and more held layers by 0.03 eV (1.1%), where the percentages are of those energies' mean size. Vibrations are taken on a rigid slab, so by the reduced mass the stretch of a bond to one of its N, other than H's, can be a quarter or more too low. The film is taken to be this form of the crystal, though it may grow in another, or be amorphous.", "method": "Plane-wave PAW DFT. rev-vdW-DF2 made the structures and vibrations, from starts that learned potentials proposed, and r²SCAN+rVV10, optB88-vdW and RPBE are single points on those structures. optB88-vdW is close kin to rev-vdW-DF2, so their agreement shows little, and RPBE has no dispersion, so it binds large fragments too weakly. A star marks what is adsorbed. Each fragment is alone in its cell on a clean face, where a film that grows is crowded and rough. Energies are electronic, with no zero-point energy unless they say so. The slab is Ta48N48, with its lowest 56 atoms held, in a cell of 1.12 nm² by 25 Å, with a dipole correction. Its k-mesh is 2×2 shifted for structures and 3×3 shifted for energies, which are extrapolated from a Gaussian smearing of 0.2 eV. Each energy had a search for lower electronic states. rev-vdW-DF2's also tested for a magnet, and the other methods have spin only where it found one. Free molecules and solids were relaxed in rev-vdW-DF2 too, in cells and meshes of their own, and each method has one cutoff for them and the slab. Atoms count as bonded within 1.22 times the sum of their covalent radii plus 0.1 Å, and hollows of different stacking aren't told apart. Wavenumbers are with the slab held still, so by the reduced mass the stretch of a bond to one of its atoms is too low, by up to about half where that atom is much the lighter.", "search": "The learned potential PET-MAD relaxed 32 starts, which were made by docking it at random sites. It then tried 16 changes to the lowest. Another learned potential relaxed 48 more starts. DFT relaxed 3 of the proposed structures.", "known_errors": ["Against 9 binding energies of H, O and small molecules on Ru, Rh and Ir, derived from measurements, the mean absolute error was 0.33 eV (29% of the mean size) in rev-vdW-DF2, 0.49 (43%) in r²SCAN+rVV10, 0.33 (29%) in optB88-vdW and 0.29 (25%) in RPBE. In rev-vdW-DF2, all of them were too strong. RPBE's error is mostly that of NH₃ and two alkanes, which it binds too weakly or not at all. In rev-vdW-DF2, 7 differences between them of over 0.2 eV (0.61 on average) were 25% off, and 100% had the right sign. So rev-vdW-DF2 missed our pass mark (0.2 eV and 25%, with differences under 50% off and 85% right in sign). Trends between faces are barely tested. No measured case had a halogen, a precursor or a large ligand, or was on Mo or a compound.", "A random 75 early fragments were searched again, about three times as hard and from another seed. In rev-vdW-DF2 that found a state over 0.1 eV lower (3% of a mean formation energy) in 6 of them, by at most 0.8 eV. The larger ones among them had had about 50 to 65 starts on PET-MAD, where later ones have 112."], "first_starts_that_became_something_else_on_PET-MAD": {"Cl* + H*": 31}, "outcome": "No minimum was found in which it stays whole. In rev-vdW-DF2 the lowest of its starts relaxed to Cl* + H*.", "run_times": ["a search for a fragment's poses with the learned potential PET-MAD (98 atoms): 144 s on 16 vCPUs (AMD EPYC).", "relaxations with a learned potential, and not DFT (98 atoms): 7 s on one shared H100.", "rev-vdW-DF2 relaxation of a slab, 4 runs (96 to 98 atoms): 72 to 366 s each on 16 vCPUs (AMD EPYC, Intel Xeon).", "rev-vdW-DF2 single point on a slab, with a search for lower electronic states, 2 runs (96 atoms): 51 to 1,028 s each on 16 vCPUs (Intel Xeon).", "r²SCAN+rVV10 single point on a slab, with a search for lower electronic states (96 atoms): 514 s on 16 vCPUs (Intel Xeon).", "optB88-vdW single point on a slab, with a search for lower electronic states (96 atoms): 78 s on 16 vCPUs (AMD EPYC).", "RPBE single point on a slab, with a search for lower electronic states (96 atoms): 153 s on 16 vCPUs (Intel Xeon)."]}